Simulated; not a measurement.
{"formula": "Ru2MnGe", "space_group": "Fm-3m", "property": "relaxed structure and ground state", "method": {"name": "r²SCAN+D4", "program": "dft", "in_general": "The crystal is relaxed with density functional theory in a plane-wave PAW code, using r²SCAN+D4, with spin. That is r²SCAN, a meta-GGA functional, with the D4 correction for dispersion forces. DFT starts from a learned potential's guess (PET-MAD or PET-OMat) where that lies near the starting structure, and from the starting structure too where the guess goes far. A few collinear magnetic orders are tried wherever a moment survives, and the relaxation keeps the starting symmetry unless such an order lowers it. All this is at 0 K, for perfectly ordered crystals, without zero-point energy, spin–orbit coupling or a Hubbard U. D4 adds an attraction between pairs of atoms, whose strength goes by their elements, their numbers of neighbours and their estimated charges, and a term for triples. For many elements the pairs' strength can change abruptly with the number of neighbours, which put steps of up to 40 meV per atom in the energies of their measured crystals as we scaled the cells. Such steps turned up with Be, Na, Mg, K, Ca, Cr, Mn, Fe, Co, Ni, Rb, Sr, Tc, Ru, Pd, In, Sn, Cs, Ba, Eu, Re, Os, Tl and Pb, though seldom with some of them. Smaller ones, of up to about 7 meV per atom, also turned up with some of the other elements, most often Mo and W.", "caveats": ["In our tests, without D4, r²SCAN made most magnetic metals' net moments too large, a few by over half. A weak moment can be several times too large, and even a large one may not be real."]}, "notes": ["In our tests, without D4, r²SCAN made most magnetic metals' net moments too large, a few by over half. A weak moment can be several times too large, and even a large one may not be real.", "The dispersion term of r²SCAN+D4 can change abruptly with an atom's number of neighbours. As we scaled measured crystals' cells, this put steps of up to 36 meV per atom in the energies of some with Mn, and of up to 19 meV per atom in the energies of some with Ru. We didn't check this crystal or its elements' references for such a step. One could make its cell and energy wrong."], "caution": "Some of these results are doubtful; see the notes after them.", "structure": {"cell": {"a": 5.958}, "sites": [["Ru", "8c", 0.25, 0.25, 0.25], ["Mn", "4a", 0, 0, 0], ["Ge", "4b", 0.5, 0.5, 0.5]], "relaxed_in": "r²SCAN+D4", "starting_structure": "a calculated one from the Materials Cloud three-dimensional crystals database, as copied in the data set Massive Atomic Diversity", "before_relaxation": {"space_group": "Fm-3m", "cell": {"a": 5.924}, "sites": [["Ru", "8c", 0.25, 0.25, 0.25], ["Mn", "4a", 0, 0, 0], ["Ge", "4b", 0.5, 0.5, 0.5]]}}, "values": {"volume_Å3_per_atom": 13.22, "density_g_per_cm3": 10.36, "formation_energy_eV_per_atom": -0.37, "band_gap_eV": 0.0, "magnetic_order": "antiferromagnetic", "net_spin_moment_μB_per_formula_unit": 0.0, "largest_atomic_spin_moment_μB": 3.36}, "notes_on_the_results": {"notes": ["Relaxed Ru₂MnGe: space group Fm-3m, 4 atoms in the primitive cell, 13.22 Å³ per atom, 10.36 g/cm³", "Neighbours: Ru has 4 Ge at 2.58 Å, 4 Mn at 2.58 Å and 6 Ru at 2.98 Å. Mn has 8 Ru at 2.58 Å and 6 Ge at 2.98 Å. Ge has 8 Ru at 2.58 Å and 6 Mn at 2.98 Å.", "Formation energy: −0.370 eV per atom, from hcp Ru (space group P6_3/mmc), antiferromagnetic δ-Mn (space group Im-3m, not its usual form) and Ge (space group Fd-3m).", "Magnetism: antiferromagnetic, with no net moment. Spins are opposed in half of the Mn–Mn pairs at 4.21 Å and in all at 5.96 Å. The spins form alternating (111) layers, 3.4 Å apart. The moments within atomic spheres, whose radii are about 0.4 of each atom's shortest bond and so grow with it, are Ru ±0.07, Mn ±3.36 μB.", "This is the lowest state found from four collinear starts. On the structure relaxed from parallel spins, rougher runs with fewer k-points give the states these energies in meV per Mn, by the share of Mn–Mn pairs that are opposed: this order (half at 4.21 Å and all at 5.95 Å), −74; parallel, 0; 2/3 at 4.21 Å and none at 5.95 Å, +34; 2/3 at 4.21 Å and 1/3 at 5.95 Å, +59. With each relaxed and with the full k-points, this state lies 76 meV per Mn below parallel spins.", "This order shifts atoms by up to 0.01 Å, which is averaged out in the structure above.", "Band gap (r²SCAN+D4): none, so it is a metal. The density of states at the Fermi level, averaged over about 0.1 eV, is 0.52 per eV per atom."]}, "run_times": {"this_calculation": ["r²SCAN+D4 single point, 8 runs (spin-polarised): from 3 s (4 atoms, 6×6×6 k-mesh) to 19 s (16 atoms, 216 k-points, light settings) on 4 vCPUs (AMD EPYC), summing to 75 s.", "r²SCAN+D4 relaxation (4 atoms, 9×9×9 k-mesh, spin-polarised, 5 steps): 7 s on 4 vCPUs (AMD EPYC).", "r²SCAN+D4 relaxation, 2 runs (spin-polarised, 4 steps): 9 s (8 atoms, 392 k-points) and 14 s (4 atoms, 16×16×16 k-mesh) on 16 vCPUs (Intel Xeon).", "r²SCAN+D4 single point with band energies (8 atoms, 864 k-points, bands at 213 k-points, spin-polarised): 14 s on 16 vCPUs (Intel Xeon).", "Together these used 15 vCPU-minutes."]}}